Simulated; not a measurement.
{"formula": "Sc2Mg2InGa", "space_group": "P-6m2", "property": "orbital make-up of the electronic states", "method": {"name": "r²SCAN, with Löwdin's projections of the states", "program": "our DFT code", "known_error": "In our tests on 61 crystals, our DFT code and VASP agreed within 0.05 eV on a centre and 1 point on a share nine times in ten, but another choice of orbitals often changes a share by 10 to 60% of itself, and typically moves a centre by 0.1 eV, or by 0.3 for an early metal's d and 0.7 for a metal's p."}, "notes": ["Our DFT code projects the states on free atoms' orbitals, made orthogonal by Löwdin's method, and our own script averages over energy, so counts and shares are approximate.", "A shell's centre is the mean energy of the middle 80% of its filled states, over all its element's atoms, and its marks are the means around their 10% and 90% points. Its count includes its share of the bonds, so a formally empty shell has one too.", "Energies are from the Fermi level, and states are counted down to −17 eV. A shell may have gaps between its marks, so its centre is a mean and needn't be a level. Weight in a distant band can pull a mark far out, and the centre too.", "Densities of states are of both spins, and are converged to about 5%, except beside narrow peaks and in dips. Those at the Fermi level are averaged over about 0.1 eV, so beside a steep edge they take in its tail.", "The rest of the states lies in shells that aren't named, such as most elements' outer s, or in no orbital, as between the atoms. Most metals' empty p shells aren't projected on, so their neighbours' counts and shares take in part of that weight.", "The d shell of Sc is wide enough to take in part of the neighbours' states, so its weight in the filled states and at the Fermi level can be too high.", "These states are calculated without spin–orbit coupling, which would split In 5p."], "caution": "The crystal's structure or ground state is in some doubt; see the notes after the results.", "structure": {"cell": {"a": 4.715, "c": 6.527}, "sites": [["Sc", "2g", 0, 0, 0.2449], ["Mg", "1c", "1/3", "2/3", 0], ["Mg", "1f", "2/3", "1/3", 0.5], ["In", "1d", "1/3", "2/3", 0.5], ["Ga", "1e", "2/3", "1/3", 0]], "relaxed_in": "r²SCAN", "starting_structure": "a calculated one from the Open Quantum Materials Database"}, "values": {"filled_shells": {"Sc 3d": {"electrons_per_atom": 1.9, "centre_eV": -1.2, "lower_mark_eV": -4.3, "upper_mark_eV": -0.1}, "In 5s": {"electrons_per_atom": 1.4, "centre_eV": -5.92, "lower_mark_eV": -7.4, "upper_mark_eV": -2.7}, "In 5p": {"electrons_per_atom": 3.3, "centre_eV": -2.0, "lower_mark_eV": -4.3, "upper_mark_eV": -0.5}, "Ga 4s": {"electrons_per_atom": 1.4, "centre_eV": -6.22, "lower_mark_eV": -7.5, "upper_mark_eV": -3.1}, "Ga 4p": {"electrons_per_atom": 3.2, "centre_eV": -1.91, "lower_mark_eV": -4.1, "upper_mark_eV": -0.4}}, "states_at_the_fermi_level_per_eV_per_atom": 0.62, "mean_states_per_eV_per_atom_in_ranges_from_the_fermi_level": {"−1.5 to 0 eV": 0.67, "−0.3 to 0 eV": 0.83, "0 to 0.3 eV": 0.39, "0 to 1.5 eV": 0.54}, "shares_at_the_fermi_level_percent": {"Sc 3d": 66, "Ga 4p": 13, "In 5p": 11, "the rest": 9}, "states_at_the_fermi_level_per_eV_per_atom_of_its_element": {"Sc 3d": 1.22, "In 5s": 0.007, "In 5p": 0.43, "Ga 4s": 0.007, "Ga 4p": 0.5}}, "ground_state": {"method": "r²SCAN", "program": "our DFT code", "energy_above_hull_meV_per_atom": 47, "magnetic_order": "ferromagnetic", "kind_of_order_is_decided_in_this_method": false}, "notes_on_the_results": {"notes": ["Within 1.5 eV of the Fermi level the density of states, per eV and atom and averaged over about 0.1 eV, is highest (1.66) at the upper end of that range. Within 1.5 eV of the Fermi level it is lowest (0.32) at +0.25 eV.", "The remaining notes are on the crystal's structure and ground state.", "The magnetic order is undecided, since the lowest states are too close to rank with confidence. DFT often gives a metal weak moments that the real one lacks, so this one's may not be real."]}, "run_times": {"this_property": ["Our DFT code, r²SCAN single point with density of states, 3 runs (6 atoms, 2,560-point k-mesh for the density of states, spin-polarised): from 26 s (486 k-points) to 71 s (1,352 k-points) on 16 vCPUs (AMD EPYC), summing to 2.5 min."]}}